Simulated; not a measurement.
{"formula": "Cs4Fe2O5", "space_group": "C2/c", "property": "effective masses", "method": {"name": "r²SCAN+U without spin–orbit coupling or phonons, as the bare bands' conductivity masses, averaged over each edge's carriers at 300 K", "program": "The DFT code and BoltzTraP2 26.3.1"}, "notes": ["A carrier's mass is the harmonic mean over directions.", "The distance to the next band is the least at one k-point, among the states within 0.1 eV of the edge.", "The moments are held in their order, which a real crystal may have lost at 300 K. Another order, even of nearly the same energy, can halve or double a heavy mass.", "These masses can depend strongly on the U, and with the same U two codes differed by a quarter in one of our tests. Real carriers in such a crystal may hop as small polarons, which are left out.", "Coordinates of k are in the reciprocal axes of the conventional cell.", "The remaining notes are on the crystal's structure and ground state.", "In our tests on oxides, the gap in r²SCAN with a U missed measured ones by 0.5 eV on average, and was about as often too wide as too narrow.", "r²SCAN+U can choose the wrong magnetic order, or give one to a crystal that really has none."], "caution": "Some of these results are doubtful; see the notes after them.", "values": {"electron_mass_mₑ": 1.4, "electron_masses_by_direction_mₑ": {"at 3° from [101]": 0.86, "along [10−1]": 1.3, "along b": 3.6}, "electron_density_of_states_mass_mₑ": 1.3, "effective_density_of_conduction_states_at_300_K_per_cm3": 3.6e+19, "conduction_bottom_at": "Γ", "distance_to_the_next_conduction_band_of_its_spin_eV": 0.13, "hole_mass_mₑ": 15, "hole_masses_by_direction_mₑ": {"at 8° from the normal to the bc plane": 11, "at 8° from c": 14, "along b": 25}, "hole_density_of_states_mass_mₑ": 12, "effective_density_of_valence_states_at_300_K_per_cm3": 9.9e+20, "valence_top_at": "zone-boundary point k = (0.5, 0.5, −0.5)", "distance_to_the_next_valence_band_of_its_spin_eV": 0.0}, "structure": {"cell": {"a": 7.454, "b": 18.169, "c": 7.689, "beta": 107.13}, "sites": [["Cs", "4e", 0, 0.0183, 0.25], ["Cs", "4e", 0, 0.4661, 0.25], ["Cs", "8f", 0.1542, 0.3214, 0.614], ["Fe", "8f", 0.1487, 0.1585, 0.9006], ["O", "4c", 0.25, 0.25, 0], ["O", "8f", 0.1204, 0.1526, 0.6422], ["O", "8f", 0.2224, 0.4186, 0.9682]], "relaxed_in": "r²SCAN+U (U = 2.5 eV on Fe)", "starting_structure": "a calculated one from the Materials Project"}, "ground_state": {"method": "r²SCAN+U", "program": "dft", "energy_above_hull_meV_per_atom": 0, "magnetic_order": "antiferromagnetic"}, "notes_on_the_results": {"notes": ["The remaining notes are on the crystal's structure and ground state.", "Learned potentials relaxed some other structures of this formula and put them higher, and DFT didn't calculate them, so one may still be lower."], "on_the_method": {"known_error": "We have no test on magnets or on bands as narrow as its holes', whose masses depend strongly on the functional and the U, and whose real carriers often hop as small polarons."}}, "run_times": {"this_property": ["r²SCAN+U single point with band energies, 5 runs (22 atoms, 80 k-points, spin-polarised): from 68 s (bands at 38 k-points) to 3.4 min (bands at 320 k-points) on 16 vCPUs (AMD EPYC), summing to 12 min.", "BoltzTraP2, band interpolation and Boltzmann transport (22 atoms, 22 bands, 335 irreducible k-points): 6 s on 4 vCPUs (AMD EPYC).", "Together these used 3.3 vCPU-hours."]}}